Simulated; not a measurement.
{"formula": "Ti2AlSi2", "space_group": "P4/mbm", "property": "relaxed structure and formation energy", "method": {"name": "r²SCAN", "program": "dft", "known_error": "On alloys and other crystals with few anions or none in our tests, it missed measured formation enthalpies by 0.05 eV per atom and volumes by 1.5% on average. Its competing phases and elements may have used any of our builds. Put on one zero, their energies agreed within 0.13 meV per atom in nine of ten, but about one magnetic run in fifty ended in another state."}, "notes": ["A learned potential took the relaxation's first steps, and DFT finished it. No distortion of lower symmetry was looked for, except any that an order of spins or orbitals brings, so the crystal may be unstable against one.", "The hull is built from a list of measured and predicted phases of these elements, in the same method. Most of those were relaxed by a learned potential and then loosely by DFT, which in a few left the potential's cell as it was.", "In our tests the cohesive energies of 22 transition metals missed by 0.4 eV per atom on average, and a compound carries its elements' errors in proportion.", "The states at the Fermi level are averaged over about 0.1 eV.", "The formation energy is relative to ω-Ti (lower in r²SCAN than its usual form), fcc Al and diamond Si.", "Our list of phases has no other structure of this formula, so none was compared."], "caution": "Some of these results are doubtful; see the notes after them.", "values": {"formation_energy_eV_per_atom": -0.583, "energy_above_hull_meV_per_atom": 71, "cohesive_energy_eV_per_atom": 5.04, "band_gap_eV": 0.0, "states_at_fermi_level_per_eV_per_atom": 0.51, "unenhanced_sommerfeld_coefficient_mJ_per_K2_per_mol_of_atoms": 1.2, "density_g_per_cm3": 4.01, "volume_Å3_per_atom": 14.83, "magnetic_order": "ferromagnetic", "kind_of_order_is_decided_in_this_method": true, "net_moment_μB_per_formula_unit": 0.94, "dimensions_of_bonding": 3, "is_polar": false, "nearest_neighbours_Å": {"Si–Si": 2.36, "Al–Si": 2.54, "Ti–Si": 2.56}, "neighbours": {"Ti": "6 Si (2 at 2.56 and 4 at 2.63 Å), 4 Al at 2.99 Å and 5 Ti (1 at 3.09 and 4 at 3.40 Å)", "Al": "4 Si at 2.54 Å and 8 Ti at 2.99 Å [distorted cuboctahedron]", "Si": "1 Si at 2.36 Å, 2 Al at 2.54 Å and 6 Ti (2 at 2.56 and 4 at 2.63 Å)"}, "shortest_distances_of_other_pairs_Å": {"Al–Al": 3.54}, "lowest_mixture_of_other_formulas": [{"formula": "TiSi", "space_group": "Pnma", "share_of_atoms": 0.55, "formation_energy_eV_per_atom": -0.796, "structure_is_from": "the Materials Project"}, {"formula": "Ti2Al5Si", "space_group": "P-4m2", "share_of_atoms": 0.3, "formation_energy_eV_per_atom": -0.441, "structure_is_from": "our own calculations"}, {"formula": "Ti4AlSi7", "space_group": "I-4m2", "share_of_atoms": 0.15, "formation_energy_eV_per_atom": -0.558, "structure_is_by_analogy": true}], "energy_above_that_mixture_meV_per_atom": 71}, "structure": {"cell": {"a": 6.475, "c": 3.538}, "sites": [["Ti", "4g", 0.1687, 0.6687, 0], ["Al", "2b", 0, 0, 0.5], ["Si", "4h", 0.371, 0.871, 0.5]], "relaxed_in": "r²SCAN", "before_relaxation": {"source": "a calculated one from the Alexandria database", "space_group": "P4/mbm", "cell": {"a": 6.501, "c": 3.541}, "sites": [["Ti", "4g", 0.1685, 0.6685, 0], ["Al", "2b", 0, 0, 0.5], ["Si", "4h", 0.3709, 0.8709, 0.5]]}}, "notes_on_the_results": {"notes": ["DFT often gives a metal weak moments that the real one lacks, so this one's may not be real."]}, "run_times": {"relaxation_and_ground_state": ["The learned potential PET-MAD, first guess at the structure, which DFT may not use (10 atoms): 16 s on 4 vCPUs (AMD EPYC).", "r²SCAN single point, 9 runs: from 9 s (10 atoms, 216 k-points, light settings) to 25 s (10 atoms, 576 k-points, spin-polarised) on 4 vCPUs (Intel Xeon), summing to 2.2 min.", "r²SCAN single point, 6 runs (spin-polarised, light settings): from 5 s (20 atoms, 5×5×5 k-mesh) to 32 s (40 atoms, 64 k-points) on 16 vCPUs, summing to 99 s.", "r²SCAN relaxation (10 atoms, 252 k-points, spin-polarised, 4 steps): 14 s on 16 vCPUs (Intel Xeon).", "r²SCAN single point, 2 runs (10 atoms, 216 k-points, spin-polarised, light settings): 57 s to 1.9 min each on 4 vCPUs (Intel Xeon).", "r²SCAN single point with band energies (10 atoms, 576 k-points, bands at 158 k-points, spin-polarised): 14 s on 16 vCPUs (Intel Xeon).", "Together these used 55 vCPU-minutes."]}}